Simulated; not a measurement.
{"property": "core-level binding energies and their shifts (XPS)", "surface": "α-cristobalite SiO₂(101) with 4.9 single silanols per nm²", "species": "What this step leaves on the surface.", "step": "Ligand's removal by a hydrogen atom, on α-cristobalite SiO₂(101) with 4.9 single silanols per nm²: first ZrCp(NMe₂)₃ binds at O–H and loses NMe₂ as HNMe₂; and in this step an H atom takes the grafted group's NMe₂, as HNMe₂", "equation": "O–Zr(C₅H₅)(NMe₂)₂* + H → O–Zr(C₅H₅)(NMe₂)* + HNMe₂", "notation": "A star marks what is bound to the surface. The atoms before a grafted atom count the surface's hydrogens that its ligands have taken, and it may be bonded to more. Cp is cyclopentadienyl and NMe₂ is dimethylamido.", "molecules": ["ZrCp(NMe₂)₃, (cyclopentadienyl)tris(dimethylamido)zirconium", "H, hydrogen atom", "HNMe₂, dimethylamine"], "structure_from": "r²SCAN+rVV10 in our DFT code relaxed it, after a search with a learned potential. In that functional the step's energy is -0.61 eV, where a negative one is downhill. That doesn't show that the step occurs, and the product may have lower forms.", "series": ["Core levels after a step on α-cristobalite SiO₂(101) with 4.9 single silanols per nm²: first M(C₅H₅)(NMe₂)₃ binds at O–H and loses NMe₂ as HNMe₂; and in this step an H atom takes the grafted group's NMe₂, as HNMe₂, changing the central atom M", "Core levels after a step on α-cristobalite SiO₂(101) with 4.9 single silanols per nm²: first a precursor of Zr binds at O–H and loses NMe₂ as HNMe₂; and in this step an H atom takes the grafted group's NMe₂, as HNMe₂, changing the rest of the precursor"], "slab": "The slab was cut from the bulk crystal, with two sheets of tetrahedra. Its lowest layers are held at the bulk's places, and their cut bonds are capped with H. Its top was annealed with the learned potential PET-MAD-S 1.6, and r²SCAN+rVV10 then chose among several forms. Here its cell has 64 O, 32 Si, 26 H, Zr, 7 C and N in all, on 1.63 nm², which makes 0.61 of the added species per nm².", "definition": "A binding energy is the energy that takes one electron out of that atom's core shell, with the other electrons relaxed and the nuclei held, as in the main line of an X-ray photoelectron spectrum (XPS). It counts from the clean face's vacuum level, with the substrate's own lines held where they are on the clean face, as spectra are aligned in practice. A measured spectrum counts from the sample's Fermi level, and so lies several eV lower, so it's the distances between the lines here, the substrate's included, that compare with one. A shift is this line less the other, so that a positive one is a higher binding energy. Its initial-state part is the change in the depth of the shell's Kohn–Sham level without a hole, and its final-state part is the rest, which is negative where the hole is better screened. Satellites, multiplets and vibrations are left out.", "method": "Plane-wave PAW DFT in VASP 6.6.1, in r²SCAN, HSE06 and PBEsol, all on that one structure, with a cutoff of 450 eV, real-space projectors, Gaussian smearing of 0.05 eV, the Γ point, and the Coulomb kernel cut off across the vacuum. The PAW files are O, Si_GW, H, Zr_sv, C and N_GW. Each energy is the difference of two self-consistent total energies, with and without the hole (ΔSCF). The hole is spherical and has no spin, and the rest of the core is frozen. The runs are spin-polarised, with the total moment held at 1 μB. The electron leaves the slab. Our own classical correction turns the thin slab, with a hole in every cell, into a thick solid with one hole. It treats the hole as a charge in a layered dielectric (after Komsa and Pasquarello, Phys. Rev. Lett. 110, 095505, 2013), whose permittivity is the slab's own answer to a field in r²SCAN. With a hole the bands' fillings are held, with few or no empty bands, so VASP's warnings of too few bands and of their order are expected. The energy is minimised until a step gains under 3 meV, or for at most 21 steps (twice, if those still gain over 30), in PBEsol from the ground state's orbitals, and then in each other functional from the last one's. That aims at the state which grows out of the ground state, though where the hole pulls an empty level down, electrons can drift into it. Charges are Bader's, from critic2, and count the hole's own. They're only a rough guide to a shift, since a hole makes its atom's basin swell, and the border between two atoms of one element moves easily. So a species' gain of Bader electrons overstates what the hole draws from the slab, most of all where its atom is bonded to the surface. A bond here is a distance within about 0.4 Å of the sum of two covalent radii.", "scale": "The calculation gives only differences, so each functional is made to match one measured line of each element, which no shift depends on: Zr 3d5/2 at 178.8 eV from the Fermi level in zirconium (as given by the X-Ray Data Booklet), with HSE06 made to match r²SCAN on ZrCl4 gas instead; N 1s at 405.52 eV in NH3 gas (as given by Jana and Herbert, 2023); C 1s at 290.84 eV in CH4 gas (as given by Wang and Chong, 2025); O 1s at 539.9 eV in H2O gas (as given by Ozaki et al., 2016); Si 2p3/2 at 107.1 eV in SiH4 gas (our estimate from the 107.3 eV that Ozaki et al., 2016 give for Si 2p, which we take for the doublet's centre). ", "known_errors": "Our lab check was on OH, water and small molecules on oxides, half of them on TiO₂. r²SCAN missed 14 measured shifts between two lines of one element in one sample by 0.30 eV on average, or 11% of their mean size (HSE06 by 0.31 eV and PBEsol by 0.29 eV), and by 1.1 at most, and had the right sign in 14 of the 14 of 0.2 eV or more. It missed 4 distances between lines of unlike elements by 0.34 eV on average, or 0.16% (HSE06 by 0.26 eV and PBEsol by 0.53 eV), and by 0.5 at most. That met our own marks. It had no case like this one, with such a species on this sort of substrate, so these values' errors may be larger. A transition metal's own line in a compound is less sure: r²SCAN missed 6 measured shifts of Ti, Cr, Fe and Co between gases by 0.45 eV on average, or 18% (HSE06 by 0.30 eV). The scale of Zr is set in a metallic crystal, and carries over to other materials less well. On such scales r²SCAN's binding energies of gases were off from measurements by -0.1 to +0.1 eV for Sn, -1.2 to -0.3 eV for Ti, -1.1 to -0.3 eV for Cr, +0.3 to +0.4 eV for Fe and +0.2 to +0.9 eV for Co (at most 0.3%), and no other element was tested. A distance between such a line and another element's has that error too, and shifts between like compounds should be surer. On the molecules by which we chose the PAW files, r²SCAN's shifts differed on average from those of all-electron PySCF, whose whole core relaxes, by 0.05 eV for Zr (2%; 4 molecules; 0.05 eV in the final-state part alone), 0.04 eV for N (1%; 8 molecules; 0.02 eV in the final-state part alone), 0.05 eV for C (1%; 10 molecules; 0.03 eV in the final-state part alone), 0.03 eV for O (2%; 8 molecules; 0.05 eV in the final-state part alone) and 0.18 eV for Si (7%; 6 molecules; 0.11 eV in the final-state part alone). In tests on a few insulators and semiconductors, a line moved by 0.03 eV on average and 0.16 at most with the holes twice as far apart, at the same coverage (21 holes, in PBEsol); by 0.03 eV on average and 0.10 at most with a thicker slab (9 holes, in PBEsol); by 0.01 eV on average and 0.08 at most with a finer k-mesh (15 holes, in PBEsol); by 0.03 eV on average and 0.13 at most with a cutoff of 600 eV and exact projectors (9 holes, in r²SCAN). Between our thin slabs of one compound, the distance of the substrate's own lines from each other varies by up to about 0.4 eV (0.7 in SrTiO₃). No shift of a surface species from a free molecule was checked against measurements, and such a one also has the error of the face's vacuum level. The lines are for this coverage, and include the field of the species in the other cells. In three PBEsol tests outside metals, a quarter of the coverage moved a line by 0.14 to 0.37 eV, or 14 to 27% of the species' change to the vacuum level. A line also depends on its structure: bonds 0.02 Å shorter moved one molecule's Hf 4f by 0.22 eV.", "doubts_on_the_structure": ["Each line's atom is described by its bonds in the structure that was used."], "substrate": {"about": "Its own lines are of a hole on one atom near the clean slab's middle, which is only 4 Å under its outermost atoms, moved by their initial-state shifts to the mean of that element's atoms there.", "binding_energy_eV": {"Si 2p3/2": {"r²SCAN": 108.64, "HSE06": 108.69, "PBEsol": 108.4}, "O 1s": {"r²SCAN": 537.97, "HSE06": 537.95, "PBEsol": 537.94}}, "electronic_permittivity_in_the_slab's_middle_in_r²SCAN": 2.2, "change_of_the_vacuum_level_from_the_clean_face's_in_r²SCAN_eV": -0.24}, "lines": [{"line": "Zr 3d5/2", "atom": "Zr1", "which_is": "Zr in C7H11NZr, bonded to N and 5 C, and to 2 O of the surface", "atoms_like_it_with_itself": 1, "bond_lengths_ang": {"N": [2.17], "C": [2.4, 2.45, 2.48, 2.55, 2.56], "surface O": [2.01, 2.41]}, "height_over_the_clean_face's_outermost_heavy_atom_ang": 1.2, "doubt": "The atom has a moment, so its measured line is split by the hole's spin, and this is only about the mean of those parts.", "binding_energy_eV": {"r²SCAN": 185.65, "HSE06": 185.47, "PBEsol": 185.54}, "shifts": [{"from": "free ZrCp(NMe2)3's Zr bonded to 3 N and 5 C", "eV": {"r²SCAN": 0.19, "HSE06": 0.08, "PBEsol": 0.35}, "initial-state_part_in_r²SCAN_eV": 0.53, "final-state_part_in_r²SCAN_eV": -0.34}], "in_r²SCAN": {"bader_charge_without_and_with_the_hole_e": [2.03, 2.05], "species'_gain_of_bader_electrons_with_the_hole": 0.27, "moment_without_and_with_the_hole_muB": [0.59, 0.81], "correction_for_the_hole's_images_already_included_eV": 2.24}}, {"line": "N 1s", "atom": "N2", "which_is": "N in C7H11NZr, bonded to 2 C and Zr", "atoms_like_it_with_itself": 1, "bond_lengths_ang": {"C": [1.46, 1.46], "Zr": [2.17]}, "hydrogen_bonds": ["accepted from O, 1.60 Å from the H"], "height_over_the_clean_face's_outermost_heavy_atom_ang": 1.6, "binding_energy_eV": {"r²SCAN": 402.91, "HSE06": 402.94, "PBEsol": 403.14}, "shifts": [{"from": "free ZrCp(NMe2)3's N bonded to 2 C and Zr (the mean of 3 such atoms, at 402.79 eV in r²SCAN, which lie from 402.59 to 402.92)", "eV": {"r²SCAN": 0.12, "HSE06": 0.13, "PBEsol": 0.15}, "initial-state_part_in_r²SCAN_eV": 0.59, "final-state_part_in_r²SCAN_eV": -0.47}], "in_r²SCAN": {"bader_charge_without_and_with_the_hole_e": [-1.27, -1.21], "species'_gain_of_bader_electrons_with_the_hole": 0.17, "correction_for_the_hole's_images_already_included_eV": 2.23}}, {"line": "C 1s", "atom": "C3", "which_is": "C in C7H11NZr, bonded to 3 H and N", "atoms_like_it_with_itself": 2, "bond_lengths_ang": {"H": [1.09, 1.1, 1.1], "N": [1.46]}, "height_over_the_clean_face's_outermost_heavy_atom_ang": 1.4, "binding_energy_eV": {"r²SCAN": 290.42, "HSE06": 290.44, "PBEsol": 290.4}, "shifts": [{"from": "free ZrCp(NMe2)3's C bonded to 3 H and N", "eV": {"r²SCAN": -0.39, "HSE06": -0.37, "PBEsol": -0.4}, "initial-state_part_in_r²SCAN_eV": 0.25, "final-state_part_in_r²SCAN_eV": -0.64}], "in_r²SCAN": {"bader_charge_without_and_with_the_hole_e": [0.34, -0.76], "species'_gain_of_bader_electrons_with_the_hole": 0.1, "correction_for_the_hole's_images_already_included_eV": 2.21}}, {"line": "C 1s", "atom": "C4", "which_is": "C in C7H11NZr, bonded to H, 2 C and Zr", "atoms_like_it_with_itself": 5, "bond_lengths_ang": {"H": [1.08], "C": [1.42, 1.43], "Zr": [2.45]}, "height_over_the_clean_face's_outermost_heavy_atom_ang": 3.4, "binding_energy_eV": {"r²SCAN": 289.67, "HSE06": 289.8, "PBEsol": 289.71}, "shifts": [{"from": "free ZrCp(NMe2)3's C bonded to H, 2 C and Zr", "eV": {"r²SCAN": -0.17, "HSE06": -0.15, "PBEsol": -0.18}, "initial-state_part_in_r²SCAN_eV": 0.44, "final-state_part_in_r²SCAN_eV": -0.61}], "in_r²SCAN": {"bader_charge_without_and_with_the_hole_e": [-0.18, -1.27], "species'_gain_of_bader_electrons_with_the_hole": 0.14, "range_of_the_like_atoms'_initial-state_shifts_from_this_one_eV": [-0.06, 0.11], "correction_for_the_hole's_images_already_included_eV": 2.3}}, {"line": "O 1s", "atom": "O5", "which_is": "surface O bonded to H and Si, and to Zr of the species", "atoms_like_it_with_itself": 1, "bond_lengths_ang": {"H": [0.97], "Si": [1.67], "species Zr": [2.41]}, "height_over_the_clean_face's_outermost_heavy_atom_ang": 0.0, "doubt": "Its energy was slow to settle, probably as electrons drifted into a level that the hole pulls down. So every functional's value may include some or all of that transfer, and a measured line may be split, or lie higher. ", "binding_energy_eV": {"r²SCAN": 539.19, "HSE06": 539.24, "PBEsol": 539.08}, "shifts": [{"from": "the substrate's own line", "eV": {"r²SCAN": 1.22, "HSE06": 1.29, "PBEsol": 1.14}, "initial-state_part_in_r²SCAN_eV": 1.24, "final-state_part_in_r²SCAN_eV": -0.02}], "in_r²SCAN": {"bader_charge_without_and_with_the_hole_e": [-1.47, -0.95], "correction_for_the_hole's_images_already_included_eV": 2.13}}, {"line": "O 1s", "atom": "O6", "which_is": "surface O bonded to Si, and to Zr of the species", "atoms_like_it_with_itself": 1, "bond_lengths_ang": {"Si": [1.6], "species Zr": [2.01]}, "height_over_the_clean_face's_outermost_heavy_atom_ang": -0.3, "binding_energy_eV": {"r²SCAN": 536.26, "HSE06": 536.23, "PBEsol": 536.34}, "shifts": [{"from": "the substrate's own line", "eV": {"r²SCAN": -1.71, "HSE06": -1.72, "PBEsol": -1.6}, "initial-state_part_in_r²SCAN_eV": -0.96, "final-state_part_in_r²SCAN_eV": -0.75}], "in_r²SCAN": {"bader_charge_without_and_with_the_hole_e": [-1.5, -0.85], "correction_for_the_hole's_images_already_included_eV": 2.1}}], "agreement_of_the_functionals": {"shifts_whose_sign_they_agree_on": 5, "shifts_whose_sign_they_disagree_on": 0, "other_shifts_within_0.1_eV_of_zero_in_one_or_more": 1, "their_mean_span": "0.11 eV, or 17% of the shifts' mean size"}, "clean_face's_top_atoms'_binding_energies_in_r²SCAN_eV": ["O bonded to H and Si, 0.3 Å deep: 538.52", "O bonded to 2 Si, 1.3 Å deep: 538.13", "O bonded to 2 Si, 1.9 Å deep: 538.04", "O bonded to 2 Si, 2.9 Å deep: 537.98"], "structure": {"about": "In Å, with z along the outward normal. The atoms with lines are numbered, and the rest of the species and the slab's nearest atoms follow.", "cell_ang": [[12.857, 0.0, 0.0], [-2.052, 12.692, 0.0], [0.0, 0.0, 23.0]], "atoms": ["Zr1 0.00 0.00 0.00", "N2 0.15 2.12 0.44", "C3 1.34 2.95 0.22", "C4 -0.71 -0.78 2.21", "O5 2.12 0.11 -1.13", "O6 -1.30 -0.22 -1.52", "C 1.44 -1.33 1.65", "C 0.59 -2.22 0.95", "C -0.75 -1.88 1.30", "C 0.65 -0.46 2.43", "H 2.52 -1.31 1.60", "H 0.91 -3.02 0.30", "H -1.63 -2.38 0.93", "H -1.56 -0.33 2.70", "H 1.02 0.34 3.05", "C -0.55 2.63 1.61", "H 0.07 2.56 2.52", "H -0.82 3.69 1.48", "H -1.47 2.07 1.78", "H 1.07 4.01 0.12", "H 2.05 2.87 1.06", "H 1.87 2.67 -0.69", "H 2.47 -0.79 -1.03", "Si -1.46 -0.87 -2.97", "H -0.91 2.73 -0.60", "Si 2.40 0.80 -2.62", "O 2.61 -3.35 -1.51", "O 1.04 1.60 -2.93", "O -0.93 0.20 -4.08", "O -1.64 3.25 -1.13", "O -0.59 -2.23 -3.10", "O 2.62 -0.37 -3.70", "O 3.66 1.79 -2.52", "O -2.98 -1.33 -3.31", "O -0.06 4.95 -2.49", "H 3.53 -3.40 -1.20", "Si -0.13 1.61 -4.06", "O 2.46 5.11 -3.19", "O -4.29 0.89 -3.11", "Si -1.33 3.94 -2.54"]}, "run_times": ["the ground state of a slab in VASP, in PBEsol and then r²SCAN and then HSE06, with its answer to a field (131 atoms): 2,897 s on 16 vCPUs (AMD EPYC).", "a core hole of a slab in VASP, in PBEsol and then r²SCAN and then HSE06, 6 runs (131 atoms): 1,496 to 2,187 s each on 16 vCPUs (AMD EPYC, Intel Xeon)."]}